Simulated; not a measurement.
{"formula": "Ba12Rh5Ag", "space_group": "C2/m", "property": "plasma frequency and Fermi velocity", "method": {"name": "r²SCAN+rVV10", "program": "The DFT code and BoltzTraP2 26.3.1", "known_error": "In our tests on 28 metals, its plasma frequencies missed the measured ones by 13% in the median and were mostly too high, most of all in the magnets Fe and FeSn, at 1.7 and 2.6 times the measured."}, "notes": ["BoltzTraP2 interpolated the bands from 1668 irreducible k-points. The sums over the Fermi surface are at 300 K, without spin–orbit coupling. The plasma frequency is Drude's, unscreened. All electrons are taken to have one mean free path λ, which isn't calculated. Correlations that make electrons heavier are left out."], "values": {"plasma_frequency_eV": 2.28, "rms_fermi_velocity_1e5_m_per_s": 3.41, "resistivity_times_mean_free_path_1e-16_ohm_m2": 34.1, "lowest_plasma_frequency_eV": 2.1, "highest_plasma_frequency_eV": 2.56, "resistivity_times_mean_free_path_along_best_axis_1e-16_ohm_m2": 27.3, "resistivity_times_mean_free_path_along_worst_axis_1e-16_ohm_m2": 39.7}, "structure": {"cell": {"a": 7.828, "b": 13.542, "c": 14.707, "beta": 100.41}, "sites": [["Ba", "4i", 0.1013, 0, 0.3827], ["Ba", "4i", 0.2983, 0, 0.8904], ["Ba", "8j", 0.14, 0.3203, 0.3828], ["Ba", "8j", 0.2047, 0.1656, 0.1088], ["Rh", "2a", 0, 0, 0], ["Rh", "4g", 0, 0.3346, 0], ["Rh", "4h", 0, 0.1665, 0.5], ["Ag", "2d", 0, 0.5, 0.5]], "relaxed_in": "r²SCAN+rVV10", "starting_structure": "a calculated one from the Alexandria database"}, "ground_state": {"method": "r²SCAN+rVV10", "program": "dft", "energy_above_hull_meV_per_atom": 40, "magnetic_order": "none"}, "notes_on_the_results": {"notes": ["The plasma frequency is 2.56 eV at 5° from c, 2.16 along b and 2.10 at 5° from the normal to the bc plane, with a root mean square of 2.28. On their own k-mesh, these sums have 0.73 states per eV and atom at the Fermi level.", "The resistivity times λ is 27.3 × 10⁻¹⁶ Ω m² at 3° from c, 38.0 along b and 39.7 at 3° from the normal to the bc plane, with a harmonic mean of 34.1."]}, "run_times": {"this_property": ["r²SCAN+rVV10 single point with band energies, 10 runs (18 atoms, 60 k-points): from 41 s (bands at 34 k-points) to 5.0 min (bands at 834 k-points) on 16 vCPUs (Intel Xeon), summing to 23 min.", "BoltzTraP2, band interpolation and Boltzmann transport, 5 runs (18 atoms): from 2 s (7 bands, 34 irreducible k-points) to 11 s (8 bands, 1,668 irreducible k-points) on 4 vCPUs (AMD EPYC), summing to 20 s.", "Together these used 6.1 vCPU-hours."]}}